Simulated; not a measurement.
{"formula": "LiGaS2", "space_group": "Pna2_1", "property": "the gap and the moments in a hybrid functional", "method": {"name": "a hybrid functional, starting from the crystal as relaxed in r²SCAN", "program": "dft", "settings": {"hybrid": "r2SCANh"}, "run_in": "r²SCANh", "as_run": ["The DFT code calculated the crystal as relaxed in r²SCAN, with no atom moved, in r²SCANh, which has 10% exact exchange at every range, with the rest of exchange and correlation from r²SCAN."], "in_general": "Bands and any moments are made self-consistent in the hybrid from the ground state's magnetic order, with atoms held and without spin–orbit coupling. The less a crystal screens, the more exact exchange it needs. In our tests against 125 nonmagnetic solids' measured gaps, HSE06 was mostly nearer where PBE0 gave under 5 eV, which averaged 0.5 too wide. PBE0 was nearer above. Beyond 6.5 eV both fell short. The DFT code gives the levels and the moments, and our own scripts find the band edges among them."}, "notes": ["The DFT code calculated the crystal as relaxed in r²SCAN, with no atom moved, in r²SCANh, which has 10% exact exchange at every range, with the rest of exchange and correlation from r²SCAN."], "structure": {"cell": {"a": 6.532, "b": 7.87, "c": 6.244}, "sites": [["Li", "4a", 0.0854, 0.1224, 0], ["Ga", "4a", 0.0734, 0.626, 0.0037], ["S", "4a", 0.0663, 0.6163, 0.3699], ["S", "4a", 0.0944, 0.1363, 0.3892]], "relaxed_in": "r²SCAN", "starting_structure": "a measured one from the Crystallography Open Database"}, "values": {"band_gap_by_r²SCANh_in_eV": 4.29}, "notes_on_the_results": {"notes": ["Band gap (r²SCANh): 4.29 eV, direct, at Γ. r²SCAN's own gap is 3.66 eV, and direct."]}, "run_times": {"this_calculation": ["r²SCANh single point with band energies (16 atoms, 3×3×3 k-mesh, bands at 7 k-points): 62 s on 16 vCPUs (Intel Xeon)."]}}